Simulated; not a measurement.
{"material": "SnS₂ on HfS₂, antiparallel", "series": ["One layer on HfS₂, antiparallel, on a common lattice: the upper layer changes", "SnS₂ on one layer, antiparallel, on a common lattice: the lower layer changes"], "method": "Plane-wave PAW DFT in VASP, with static nuclei and a dipole correction, for a free-standing stack. It's relaxed in r²SCAN+rVV10 at 380 eV and 12×12 k-points, and again in each of rev-vdW-DF2, optB86b-vdW and LDA, on that method's own lattice. The layers are strained to one lattice, at which their tensions cancel, so there is no moiré. HSE06-D3(BJ) gives single points on the r²SCAN+rVV10 structures, at 350 eV and 9×9 k-points. Levels are generalised Kohn–Sham ones, on the mesh and the lines of symmetry, or for HSE06 on its mesh and at the main method's edges and valleys. Spin–orbit coupling is left out unless it's named, and starts with spin were tried in r²SCAN+rVV10. Each layer's type of structure is assumed, and it may never have been made in that form. The whole upper layer is shifted along the cell's long diagonal, and at each shift only its mean place in the plane is held. Each stacking keeps its symmetry, which in the hollows is threefold. Barriers and stresses are read from a Fourier series through those energies and slopes. Real bilayers switch by moving their walls, so the barrier gives no coercive field. The FFT grids are set by hand, so that compared runs share them, and VASP warns wherever one is under its accurate size.", "definitions": "In the eclipsed stacking the facing anions lie over each other, and the hollow ones are a third and two thirds of the cell's long diagonal from it. A stacking's letters are its planes' sites from the bottom, with capitals for the anions and a space between layers. Two layers are parallel if the sites run the same way from the first plane of each to its second. The binding energy is against the layers alone on the same lattice, per area of one interface, and a spacing is between the facing planes of atoms. The potential's step is the electrostatic potential in the vacuum above less that below, and so is positive where the dipole points up. An electron's vacuum level is that much higher below than above. The polarisation is the dipole per area, which is ε₀ times the step. The moved electrons are those that cross the middle of a gap as the layers are put together.", "known_errors": ["Against measurements, r²SCAN+rVV10's mean absolute error, as a share of their mean, is 16% for the steps of BN's and four dichalcogenides' parallel stacks of 2 to 6 layers (chiefly Wang et al., arXiv:2108.07659, and Cao et al., arXiv:2407.20303; 14 values, mostly too low; 18% in changes between like cases, with 13 of 16 the right way; mark met); 2.8% for a BN bilayer's steps up to 1.7 GPa (arXiv:2609.30491; 5 values, mostly too high; 13% in changes between like cases, with 10 of 10 the right way; mark met); 6% for the splittings at K between the layers of WSe₂ (2 values; 36% in changes between like cases, with 1 of 1 the right way; mark met); 7% for bilayers' shear modes (10 values, mostly too low; 29% in changes between like cases, with 4 of 4 the right way; mark met); 6% for their breathing modes (7 values, mostly too low; 48% in changes between like cases, with 5 of 5 the right way; mark met); 51% for a shear wall's width in WS₂ (Weston et al., arXiv:1911.12664, who don't define it; 1 value, too high; mark missed); 0.3% for hexagonal layers' lattice constants, against their bulk crystals' (11 values, mostly too high; 2.2% in changes between like cases, with 53 of 53 the right way; mark met); 1.6% for the distances between layers' middles, against their bulk crystals' (13 values, mostly too high; 3.4% in changes between like cases, with 67 of 67 the right way; mark met). The marks are our own, and were set beforehand.", "Barriers and binding energies weren't checked against measurements. In an early sample of these bilayers, the bridge's energy differs from the RPA's by 6% (40 cases, and 30% at worst) in r²SCAN+rVV10, and by 77% (40 cases, mostly above, and 124% at worst) in HSE06-D3(BJ). Neither the RPA nor HSE06-D3(BJ) has its own spacings, on which that energy depends steeply.", "The LDA has no long-range dispersion. Its binding energies in an early sample of bilayers differ from r²SCAN+rVV10's by 34% (144 cases, mostly below, and 50% at worst).", "In an early sample, Quantum ESPRESSO differs from VASP by 7% (47 cases, mostly below, and at worst −9.9 against +1.9 mV) in the step, and 11% (56 cases, mostly below, and 18% at worst) in the bridge's energy. Each such percentage is the sum of the differences' sizes over the sum of the values'. A later case can differ by more than the sample's worst.", "A Janus layer's own step differs between the codes through Quantum ESPRESSO's potentials, which were made for PBE. In one MoSSe layer its step is 11% under VASP's with PseudoDojo's and 5% over with SG15's, while harder potentials move VASP's by under 2%.", "Band edges and gaps weren't checked against measurements. These methods' gaps, HSE06's included, are usually under a free layer's quasiparticle gap."], "layers_from_the_bottom": [{"layer": "HfS₂", "structure": "octahedral (T)", "r²SCAN+rVV10": {"own_lattice_constant_A": 3.627, "strain_percent": 0.38, "size_of_its_own_step_V": 0.0}}, {"layer": "SnS₂", "structure": "octahedral (T)", "r²SCAN+rVV10": {"own_lattice_constant_A": 3.655, "strain_percent": -0.39, "size_of_its_own_step_V": 0.0}}], "symmetry": "The two hollow stackings aren't related by symmetry, so they can differ in energy, and their dipoles needn't be opposite.", "lattice_constant_A": {"r²SCAN+rVV10": 3.641, "rev-vdW-DF2": 3.645, "optB86b-vdW": 3.64, "LDA": 3.591}, "binding_energy_in_the_lower_hollow_meV_per_A2": {"r²SCAN+rVV10": 16.24, "LDA": 11.31}, "stackings": {"first hollow": {"sites": "AbC AcB", "spacing_A": {"r²SCAN+rVV10": 3.053, "rev-vdW-DF2": 2.966, "optB86b-vdW": 2.974, "LDA": 2.811}, "potential's_step_mV": {"r²SCAN+rVV10": 13.5, "rev-vdW-DF2": 5.8, "optB86b-vdW": 10.0, "LDA": 28.5, "HSE06-D3(BJ)": -1.3}, "upward_force_left_on_the_upper_layer_eV_per_A_per_cell": {"HSE06-D3(BJ)": -0.091}, "electrons_moved_up_1e12_per_cm2": {"r²SCAN+rVV10": [0.14]}, "shear_mode_of_rigid_layers_per_cm": {"r²SCAN+rVV10": 17.0, "rev-vdW-DF2": 17.3, "optB86b-vdW": 17.2, "LDA": 18.8}, "breathing_mode_of_rigid_layers_per_cm": {"r²SCAN+rVV10": 32.1, "rev-vdW-DF2": 33.1, "optB86b-vdW": 32.8, "LDA": 35.5}, "gap_eV": {"r²SCAN+rVV10": 1.59, "rev-vdW-DF2": 1.153, "rev-vdW-DF2 with spin–orbit coupling": 1.082, "optB86b-vdW": 1.173, "LDA": 1.063, "HSE06": 2.123}, "valence_and_conduction_edges_against_the_vacuum_above_eV": {"r²SCAN+rVV10": [-6.75, -5.16], "rev-vdW-DF2": [-6.581, -5.428], "rev-vdW-DF2 with spin–orbit coupling": [-6.506, -5.424], "optB86b-vdW": [-6.537, -5.364], "LDA": [-6.451, -5.388], "HSE06": [-7.059, -4.936]}, "their_places": {"r²SCAN+rVV10": ["Γ, with 99% and 1% on the layers from the bottom", "M, with 1% and 99% on the layers from the bottom"], "rev-vdW-DF2 with spin–orbit coupling": ["Γ, with 99% and 1% on the layers from the bottom", "M, with 2% and 98% on the layers from the bottom"], "HSE06": ["Γ, with 99% and 1% on the layers from the bottom", "M, with 12% and 88% on the layers from the bottom"]}}, "second hollow": {"sites": "AbC BaC", "energy_over_the_first_hollow_meV_per_cell": {"r²SCAN+rVV10": 9.74, "optB86b-vdW": 10.93, "LDA": 17.58, "HSE06-D3(BJ)": 13.53}, "spacing_A": {"r²SCAN+rVV10": 3.123, "rev-vdW-DF2": 3.036, "optB86b-vdW": 3.048, "LDA": 2.918}, "potential's_step_mV": {"r²SCAN+rVV10": -33.7, "rev-vdW-DF2": -61.2, "optB86b-vdW": -55.0, "LDA": -64.4, "HSE06-D3(BJ)": -34.6}, "upward_force_left_on_the_upper_layer_eV_per_A_per_cell": {"HSE06-D3(BJ)": -0.091}, "electrons_moved_up_1e12_per_cm2": {"r²SCAN+rVV10": [1.19]}, "shear_mode_of_rigid_layers_per_cm": {"r²SCAN+rVV10": 13.9, "rev-vdW-DF2": 14.0, "optB86b-vdW": 13.9, "LDA": 13.4}, "breathing_mode_of_rigid_layers_per_cm": {"r²SCAN+rVV10": 31.0, "rev-vdW-DF2": 31.9, "optB86b-vdW": 31.6, "LDA": 32.3}, "gap_eV": {"r²SCAN+rVV10": 1.53, "rev-vdW-DF2": 1.126, "rev-vdW-DF2 with spin–orbit coupling": 1.052, "optB86b-vdW": 1.135, "LDA": 0.946, "HSE06": 2.026}, "valence_and_conduction_edges_against_the_vacuum_above_eV": {"r²SCAN+rVV10": [-6.785, -5.255], "rev-vdW-DF2": [-6.633, -5.508], "rev-vdW-DF2 with spin–orbit coupling": [-6.559, -5.508], "optB86b-vdW": [-6.587, -5.452], "LDA": [-6.52, -5.574], "HSE06": [-7.082, -5.056]}, "their_places": {"r²SCAN+rVV10": ["Γ, with 99% and 1% on the layers from the bottom", "M, with 52% and 48% on the layers from the bottom"], "rev-vdW-DF2 with spin–orbit coupling": ["Γ, with 99% and 1% on the layers from the bottom", "M, with 53% and 47% on the layers from the bottom"], "HSE06": ["Γ, with 99% and 1% on the layers from the bottom", "M, with 66% and 34% on the layers from the bottom"]}}, "bridge": {"sites": "midway between the hollows", "energy_over_the_first_hollow_meV_per_cell": {"r²SCAN+rVV10": 18.26, "LDA": 22.63, "HSE06-D3(BJ)": 26.99}, "spacing_A": {"r²SCAN+rVV10": 3.186, "LDA": 2.968}, "potential's_step_mV": {"r²SCAN+rVV10": 8.2, "LDA": 9.5, "HSE06-D3(BJ)": -2.1}, "upward_force_left_on_the_upper_layer_eV_per_A_per_cell": {"HSE06-D3(BJ)": -0.089}}, "eclipsed": {"sites": "AbC CbA", "energy_over_the_first_hollow_meV_per_cell": {"r²SCAN+rVV10": 71.02, "optB86b-vdW": 73.06, "LDA": 67.98, "HSE06-D3(BJ)": 108.15}, "spacing_A": {"r²SCAN+rVV10": 3.667, "rev-vdW-DF2": 3.565, "optB86b-vdW": 3.566, "LDA": 3.477}, "potential's_step_mV": {"r²SCAN+rVV10": 61.8, "rev-vdW-DF2": 64.5, "optB86b-vdW": 66.0, "LDA": 97.5, "HSE06-D3(BJ)": 44.7}, "upward_force_left_on_the_upper_layer_eV_per_A_per_cell": {"HSE06-D3(BJ)": -0.078}}}, "sliding_between_the_hollows": {"change_in_the_step_from_the_first_to_the_second_mV": {"r²SCAN+rVV10": -47.2, "rev-vdW-DF2": -67.0, "optB86b-vdW": -65.0, "LDA": -92.8, "HSE06-D3(BJ)": -33.2}, "half_the_change_in_polarisation_pC_per_m": {"r²SCAN+rVV10": 0.209, "rev-vdW-DF2": 0.297, "optB86b-vdW": 0.288, "LDA": 0.411, "HSE06-D3(BJ)": 0.147}, "methods_agree_on_that_change's_sign": "yes", "methods_agree_on_the_lower_hollow": "yes", "barrier_from_the_lower_hollow_meV_per_cell": {"r²SCAN+rVV10": 18.58, "LDA": 23.69}, "barrier_from_the_lower_hollow_meV_per_A2": {"r²SCAN+rVV10": 1.618, "LDA": 2.121}, "barrier_from_the_higher_hollow_meV_per_cell": {"r²SCAN+rVV10": 8.83, "LDA": 6.11}, "largest_shear_stress_out_of_the_lower_hollow_MPa": {"r²SCAN+rVV10": 357.0, "optB86b-vdW": 371.0, "LDA": 451.0}}, "r²SCAN+rVV10_along_the_long_diagonal": {"shift_from_the_eclipsed_stacking_A": [0.0, 1.051, 2.102, 2.627, 3.153, 3.678, 4.204, 5.255], "energy_meV_per_cell": [71.02, 45.2, 0.0, 9.44, 18.26, 15.49, 9.74, 46.41], "spacing_A": [3.667, 3.413, 3.053, 3.12, 3.186, 3.167, 3.123, 3.424], "potential's_step_mV": [61.8, 49.4, 13.5, 17.6, 8.2, -16.1, -33.7, 35.8]}, "r²SCAN+rVV10_structure_in_the_first_hollow": {"cell_A": [[3.153, -1.8204, 0.0], [3.153, 1.8204, 0.0], [0.0, 0.0, 24.0]], "fractional_positions": {"S": "0.0000 0.0000 0.3154; 0.6667 0.6667 0.4347; 0.0000 0.0000 0.5619; 0.3333 0.3333 0.6846", "Hf": "0.3333 0.3333 0.3750", "Sn": "0.6667 0.6667 0.6233"}}, "run_times": ["r²SCAN+rVV10 relaxation in VASP, 13 runs (3 to 6 atoms): 53 to 790 s each on 8 vCPUs (AMD EPYC, Intel Xeon).", "r²SCAN+rVV10 relaxation in VASP, 8 runs (3 to 6 atoms): 103 to 706 s each on 16 vCPUs (AMD EPYC).", "r²SCAN+rVV10 single point and bands in VASP, 2 runs (6 atoms): 294 to 300 s each on 16 vCPUs (AMD EPYC).", "r²SCAN+rVV10 single points in VASP, 2 runs (6 atoms): 571 to 706 s each on 8 vCPUs (AMD EPYC, Intel Xeon).", "rev-vdW-DF2 relaxation in VASP, 18 runs (3 to 6 atoms): 22 to 490 s each on 8 vCPUs (AMD EPYC, Intel Xeon).", "rev-vdW-DF2 single point and bands in VASP, 2 runs (6 atoms): 126 to 148 s each on 8 vCPUs (AMD EPYC).", "rev-vdW-DF2 single point and bands with spin–orbit coupling in VASP, 2 runs (6 atoms): 382 to 520 s each on 16 vCPUs (AMD EPYC).", "rev-vdW-DF2 single points in VASP, 2 runs (6 atoms): 248 to 249 s each on 8 vCPUs (AMD EPYC).", "optB86b-vdW relaxation in VASP, 18 runs (3 to 6 atoms): 35 to 1,258 s each on 8 vCPUs (AMD EPYC, Intel Xeon).", "optB86b-vdW single point and bands in VASP, 2 runs (6 atoms): 111 to 163 s each on 8 vCPUs (AMD EPYC, Intel Xeon).", "optB86b-vdW single points in VASP, 2 runs (6 atoms): 325 to 372 s each on 8 vCPUs (AMD EPYC, Intel Xeon).", "LDA relaxation in VASP, 18 runs (3 to 6 atoms): 13 to 1,611 s each on 8 vCPUs (AMD EPYC, Intel Xeon).", "LDA single point and bands in VASP, 2 runs (6 atoms): 77 to 87 s each on 8 vCPUs (Intel Xeon).", "LDA single points in VASP, 2 runs (6 atoms): 220 to 228 s each on 8 vCPUs (AMD EPYC).", "HSE06-D3(BJ) single point in VASP, 4 runs (6 atoms): 1,427 to 1,627 s each on 32 vCPUs (AMD EPYC, Intel Xeon).", "r²SCAN+rVV10 single points with spin in VASP, 2 runs (6 atoms): 304 to 318 s each on 8 vCPUs (AMD EPYC).", "r²SCAN+rVV10 single points of the layers, together and alone, in VASP, 2 runs (6 atoms): 224 to 265 s each on 8 vCPUs (AMD EPYC, Intel Xeon)."]}